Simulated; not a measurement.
{"title": "A matched pair for the selective deposition of HfO₂: Hf(NMe₂)₄, with BuNH₂ as the inhibitor, on W(110) and on HfO₂", "precursor": "Hf(NMe₂)₄ [tetrakis(dimethylamido)hafnium]", "inhibitor": "BuNH₂ [butylamine]", "co-reactant": "H₂O [water]", "series": ["Selective deposition: Hf(NMe₂)₄ [tetrakis(dimethylamido)hafnium], after each inhibitor, on two surfaces. The first is bare W(110), and the second is amorphous HfO₂ with 6.7 OH per nm²"], "method": "Plane-wave PAW DFT, on periodic slabs. Learned potentials quenched any glass and proposed the poses and paths, and r²SCAN+rVV10 refined the lowest, so it gives the structures, bond lengths and charges. The other functionals' energies are single points on those structures, with hybrids only where the slab has a gap. A lower pose or path may exist, and only a few sorts of first reaction were searched. On a layer those were up to three sorts at what is left of the surface, and one attack on the inhibitor.", "known_errors": "Such calculations failed our test of whether they predict a measured selectivity. A kinetic rule, which we fixed beforehand, turned their energies into a call of growth on one surface, on the other, or with no selectivity. It was right for 22 of 50 published cases (44%), where always saying “no selectivity” is right for 25. Of the 25 selective cases it got 6 and had 3 backwards, and it called 9 of the other 25 selective. Where all the functionals agreed it was right for 19 of 38. On 24 further cases it got 11, as does that same guess. This tests the slabs, the energies and that rule together, and says nothing of any one energy's accuracy. The simpler comparisons of rates that are given here weren't tested themselves, and neither they nor the methods' agreement should be read as a forecast of whether or where a film grows. Each surface is one small, ideal patch, which is taken to stay as it is. A rate is that of the most reactive site that was found, however scarce, so a face with few such sites can seem as reactive as one with many. Steps, grain boundaries, dirt, later reactions, the precursor's decomposition in the gas and the growth of nuclei are left out, so a ratio of first steps' rates isn't a film's selectivity. This method's transition states missed our check against measurements: r²SCAN+rVV10 put 18 of 19, mostly of small molecules on silicon and metals, lower against the gas than experiments do, and was off by 0.38 eV on average (76% of their mean size, or 3.7 decades in a rate at 250 °C), and rev-vdW-DF2 by 0.30 eV (59%). A second check judged r²SCAN+rVV10's mean errors by pass marks that we fixed beforehand. Its measurements are mostly of small molecules, and its desorptions mostly of weakly bound ones, near 200 K. The 55 free-energy barriers to desorption from metals were 22% off, mostly too high, which passes, but is no better than guessing one value for all (rev-vdW-DF2 was 30% off, mostly too low, and misses). Without Au and Ag r²SCAN+rVV10's error is 32%, which would miss. The 31 on bare oxides and graphite were 18% off, which passes (rev-vdW-DF2 was 29% off, and misses). The 20 prefactors of desorption were 1.5 decades off, mostly too high, which only just passes, but is no better than guessing one value for all. The 16 free-energy barriers to a first reaction on metals were 26% off, mostly too low, which misses (rev-vdW-DF2 was 26% off, mostly too low, and misses). The 14 free-energy barriers to a layer's decomposition on metals were 51% off, mostly too high, which misses, and is no better than guessing one value for all (rev-vdW-DF2 was 50% off, and misses). The worst was four times too high, in a perfect layer that left its fragments no free site, and 3 more layers gave no value. The 10 chances that a precursor reacts at a collision were 4.2 decades off, too high in 8, which misses, and is no better than guessing one value for all (rev-vdW-DF2 was 4.0 decades off, too high in 8, and misses). About half of those references are our estimates from the dose that saturates a face, whereas the calculation is for its best site. The 12 chances that H₂ or CH₄ reacts at a collision with a metal were 1.6 decades off, too high in 12, which passes (rev-vdW-DF2 was 1.0 decades off, too high in 10, and passes). The 43 full layers' densities were 27% off, which misses. On metals the outcome was right for 42 of 43 molecules that react on heating, and 18 of 27 that leave whole, which misses. Another 5 of its slowest cases hadn't ended. No rate was checked for a precursor of Mo, Ru or Hf, on a native oxide, or for any precursor on a layer.", "definitions": "Energies are electronic ones, in eV, with no zero-point term. A binding energy, a top and a reaction energy count from the surface and the molecule apart, and are negative where they lie lower. A reaction's top is its highest saddle, or what stands in for one, and its products may lie higher still. Its barrier is that top above the whole molecule's bound state, as it's given. No barrier was searched between that state and the gas or a path's start, so the desorption barrier is taken as the binding's size. A reaction's values are those of the site where its path was followed, and its product may lie lower at another. A table of the fastest reaction's rates takes each method's own fastest at each temperature. But on a layer each reaction's way in from the gas was followed too, and gives the top where it's the harder step. A layer's loss counts from the intact layer, with any co-reactant apart. It's that of one of the better-held molecules, so a weaker one may go sooner, and the last ones later. A method that has no value for it is given r²SCAN+rVV10's in the fates. Those and the uptakes are a freshly dosed layer's, before any co-reactant. A star marks what is bound to the surface, and ·H a molecule or ligand that has taken up a hydrogen.", "rates": {"about": "Rates are by transition-state theory, from each named method's energies on r²SCAN+rVV10's structures, with a value for each temperature. The spread is the range of the methods' logarithms. rev-vdW-DF2 and optB88-vdW are close kin, so their agreement shows little. Gases are ideal, with their translation, rigid rotation, symmetry number and spin. Calculated vibrations are r²SCAN+rVV10's harmonic ones, of the whole molecule and of the surface's light atoms that it engages. A small imaginary one counts as real, and any under 50 cm⁻¹ is raised to that. Estimated vibrations come from a rule of ours, which turns a gas's rigid motions into soft vibrations and is fitted to calculated ones, so their prefactors are only typical ones. On 919 calculated states, most of them outside that fit, it misses the free energy's thermal part by 12% on average (about 13-fold in a rate at 280 °C), and by far more with bulky ligands, so it's shifted to match a like calculated state where there is one. For a bulky precursor that is bonded or reacting on an insulator's layer, that shift instead comes from fits of ours to how tightly its structure is held, made on about 4,000 calculated states. With each face left out in turn, they miss those states' thermal part by 5% on average (about threefold in a rate at 250 °C). They're less sure in the most crowded states, and at a top that is no saddle. On a conductor's layer the same fits are used, and are less sure, since they were made on insulators. They're corrected there by half of their mean miss on the clean face, for that precursor or else for others. Every site is taken to cover 0.2 nm², to match the calculated one, to ignore its neighbours and to trap each molecule that strikes it while it's empty. Desorption follows from that by detailed balance. “At once” marks a constant over kT/h, about 10¹³ s⁻¹, where this theory fails and no spread is given. A reaction's rate is how fast an unreacted site is converted for good, if that were its only reaction. A product can fall back until its by-product leaves, or until a further step uses it up, which is assumed to take a second. Only the time that a site spends unreacted is counted, so a rate can exceed that step's. A layer's group that leaves as a molecule counts as lost only once it's in the gas. An H atom that splits off an arriving molecule on a metal is assumed not to return. The rate includes the wait for a molecule, so it can't exceed the collisions, and methods that all reach that limit may still differ on the barrier. Tunnelling, other conformers and a weakly bound molecule's free gliding are left out, so the spread isn't the whole error. These are single steps on an ideal face, and not rates of growth.", "celsius": [150, 250, 350], "pressures_Pa": {"precursor": 10, "inhibitor": 100, "co-reactant": 100}}, "surfaces": {"W(110)": {"is": "bare W(110)", "work_function_eV": {"r²SCAN+rVV10": 4.99}}, "HfO₂": {"is": "amorphous HfO₂ with 6.7 OH per nm²", "note": "This is one patch of 1.2 nm² of one glass, whose sites differ from each other and from other patches'.", "slab's_band_edges_from_the_vacuum_eV": {"r²SCAN+rVV10": {"highest_filled": -5.69, "lowest_empty": -1.4}, "HSE06-D3(BJ)": {"highest_filled": -6.39, "lowest_empty": -1.07}}}}, "precursor_on_the_clean_surfaces": {"W(110)": {"cell": "1.13 nm², 64 atoms before the gas, 3×3 k-points and 510 eV", "whole_molecule": {"held_by": "3 bonds between its Hf and the face's W and 3 bonds between its N and the face's W", "shortest_distances_Å": {"its Hf to the face's W": 2.97, "its N to the face's W": 2.3}, "its_most_stretched_bond": "Hf–N, by 7%", "bader_charge_of_the_bound_molecule_e": -0.37, "binding_energy_eV": {"r²SCAN+rVV10": -4.02, "rev-vdW-DF2": -3.41, "optB88-vdW": -3.36, "spread": "0.66 eV (16%)"}, "vibrations": "calculated", "desorption": {"log10_rate_constant_per_second": {"r²SCAN+rVV10": [-23.7, -14.6, -8.5], "rev-vdW-DF2": [-16.6, -8.8, -3.6], "optB88-vdW": [-15.9, -8.3, -3.2], "spread": [7.8, 6.3, 5.3]}}}, "fastest_reaction_by_r²SCAN+rVV10_at_250_C": {"equation": "Hf(NMe₂)₄ → C₈H₂₃HfN₄* + H*, by C–H scission", "sort": "scission of one of its C–H bonds", "lengths_at_its_top_Å": {"C–H, parting": 1.48}, "bader_charge_of_the_gas's_atoms_at_its_end_e": -1.24, "reaction_energy_eV": {"r²SCAN+rVV10": -4.89, "rev-vdW-DF2": -4.13, "optB88-vdW": -3.96, "spread": "0.93 eV (19%)"}, "vibrations": "calculated"}, "other_reactions": [{"equation": "Hf(NMe₂)₄ → Hf(NMe₂)₃* + NMe₂*", "doubts": ["Some of these results are doubtful; see the notes after them."], "r²SCAN+rVV10": {"reaction_energy_eV": -4.24}, "notes_on_the_results": {"doubts": ["At 250 °C its product mostly falls back.", "One of its bonds parts where no saddle was located, so its saddle is that of another stage."]}}]}, "HfO₂": {"doubts": ["Some of these results are doubtful; see the notes after them."], "whole_molecule": {"held_by": "1 bond between its Hf and the face's O, 1 bond between its N and the face's Hf and 1 hydrogen bond between its N and the face's H", "shortest_distances_Å": {"its Hf to the face's O": 2.13, "its N to the face's Hf": 2.33, "its N to the face's H": 1.88}, "its_most_stretched_bond": "Hf–N, by 11%", "bader_charge_of_the_bound_molecule_e": 0.07, "binding_energy_eV": {"r²SCAN+rVV10": -2.19, "rev-vdW-DF2": -1.83, "optB88-vdW": -2.14, "HSE06-D3(BJ)": -2.18, "ωB97M-V": -2.24, "spread": "0.41 eV (19%)"}, "vibrations": "calculated", "desorption": {"log10_rate_constant_per_second": {"r²SCAN+rVV10": [-2.5, 2.2, 5.5], "rev-vdW-DF2": [1.7, 5.7, 8.3], "optB88-vdW": [-1.9, 2.7, 5.9], "HSE06-D3(BJ)": [-2.4, 2.3, 5.5], "ωB97M-V": [-3.2, 1.7, 5.0], "spread": [4.9, 4.0, 3.3]}}}, "fastest_reaction_by_r²SCAN+rVV10_at_250_C": {"equation": "O–H* + Hf(NMe₂)₄ → O–Hf(NMe₂)₃* + HNMe₂", "doubts": ["Some of these results are doubtful; see the notes after them."], "sort": "exchange of its NMe₂ with the face's O–H", "lengths_at_its_top_Å": {"O–H, parting": 1.1, "H–N, forming": 1.5, "Hf–O, forming": 2.56}, "desorption_barrier_of_the_by_product_eV": {"r²SCAN+rVV10": 1.08, "rev-vdW-DF2": 0.94, "optB88-vdW": 1.08, "HSE06-D3(BJ)": 0.92, "ωB97M-V": 1.17, "spread": "0.25 eV (23%)"}, "vibrations": "calculated and estimated", "notes_on_the_results": {"doubts": ["Another proposed path, which might be lower, came to nothing in DFT."]}}, "other_reactions": [{"equation": "Hf(NMe₂)₄ → HfC₈H₂₄N₄(H)*, with what it took from the face in brackets", "no_result": "DFT followed it, but its top, its product or its rate was unsound, so its values are left out. As calculated it wasn't clearly faster than those that are given, though it might be."}, {"equation": "Hf(NMe₂)₄ → Hf(NMe₂)₃* + NMe₂*", "no_result": "DFT followed it, but its top, its product or its rate was unsound, so its values are left out. As calculated it wasn't clearly faster than those that are given, though it might be."}], "notes_on_the_results": {"doubts": ["The face has rearranged under the bound molecule, in that 1 of its Hf–O bonds parted. The binding includes that, and no barrier to it was searched for."]}}}, "inhibitor_on_the_clean_surfaces": {"W(110)": {"cell": "1.13 nm², 64 atoms before the gas, 3×3 k-points and 510 eV", "whole_molecule": {"held_by": "1 bond between its N and the face's W", "shortest_distances_Å": {"its N to the face's W": 2.28}, "bader_charge_of_the_bound_molecule_e": 0.01, "binding_energy_eV": {"r²SCAN+rVV10": -1.8, "rev-vdW-DF2": -1.6, "optB88-vdW": -1.64, "spread": "0.20 eV (11%)"}, "vibrations": "calculated", "desorption": {"log10_prefactor_per_second_at_250_C": 18.1, "log10_rate_constant_per_second": {"r²SCAN+rVV10": [-2.4, 1.5, 4.2], "rev-vdW-DF2": [0.0, 3.5, 5.8], "optB88-vdW": [-0.6, 3.0, 5.4], "spread": [2.4, 2.0, 1.6]}}}, "fastest_reaction_by_r²SCAN+rVV10_at_250_C": {"equation": "BuNH₂ → C₄H₁₀N* + H*, by C–H scission", "doubts": ["Some of these results are doubtful; see the notes after them."], "sort": "scission of one of its C–H bonds", "lengths_at_its_top_Å": {"C–H, parting": 1.48}, "bader_charge_of_the_gas's_atoms_at_its_end_e": -0.95, "reaction_energy_eV": {"r²SCAN+rVV10": -2.43, "rev-vdW-DF2": -2.06, "optB88-vdW": -1.98, "spread": "0.45 eV (19%)"}, "vibrations": "calculated", "log10_prefactor_per_second_at_250_C": 12.3, "notes_on_the_results": {"doubts": ["Its reaction energy is that of a lower form of the product, to which no way was calculated."]}}, "other_reactions": [{"equation": "BuNH₂ → C₄H₁₀N* + H*, by N–H scission", "r²SCAN+rVV10": {"reaction_energy_eV": -2.66}}]}, "HfO₂": {"whole_molecule": {"held_by": "1 bond between its N and the face's Hf", "shortest_distances_Å": {"its N to the face's Hf": 2.44}, "bader_charge_of_the_bound_molecule_e": 0.06, "binding_energy_eV": {"r²SCAN+rVV10": -1.5, "optB88-vdW": -1.52, "HSE06-D3(BJ)": -1.57, "ωB97M-V": -1.57}, "vibrations": "calculated", "desorption": {"log10_prefactor_per_second_at_250_C": 18.2, "log10_rate_constant_per_second": {"r²SCAN+rVV10": [1.8, 5.0, 7.1], "rev-vdW-DF2": [4.2, 6.9, 8.7], "optB88-vdW": [1.7, 4.8, 7.0], "HSE06-D3(BJ)": [1.0, 4.3, 6.5], "ωB97M-V": [1.0, 4.3, 6.5], "spread": [3.2, 2.6, 2.2]}}}, "fastest_reaction_by_r²SCAN+rVV10_at_250_C": {"equation": "OH* + BuNH₂ → C₄H₁₀N* + H₂O", "sort": "condensation of its N–H with the face's O–H group", "lengths_at_its_top_Å": {"N–H, parting": 1.61, "H–O, forming": 1.03, "Hf–N, forming": 2.12}, "desorption_barrier_of_the_by_product_eV": {"r²SCAN+rVV10": 0.91, "rev-vdW-DF2": 0.83, "optB88-vdW": 0.86, "HSE06-D3(BJ)": 0.86, "ωB97M-V": 0.76, "spread": "0.15 eV (16%)"}, "vibrations": "calculated", "log10_prefactor_per_second_at_250_C": 12.8}, "other_reactions": [{"equation": "BuNH₂ → C₄H₁₀N* + H*, by N–H scission", "doubts": ["Some of these results are doubtful; see the notes after them."], "r²SCAN+rVV10": {"reaction_energy_eV": -0.37}, "notes_on_the_results": {"doubts": ["At 250 °C its product mostly falls back.", "Another proposed path, which might be lower, came to nothing in DFT."]}}]}}, "inhibitor_layers": {"W(110)": {"form": "a layer of C₄H₁₀N from BuNH₂, held by N–W bonds (BuNH₂ → C₄H₁₀N* + ½ H₂)", "molecules_in_the_cell": 9, "molecules_per_nm2": 6.1, "height_Å": 7.3, "bonds_to_the_face": {"N–W": {"for_each_molecule": 2.0, "mean_Å": 2.2}}, "share_of_the_face_hidden_from_above": 1.0, "widest_opening_from_above_Å": 0.0, "widest_opening_with_one_missing_Å": 0.4, "energy_of_adding_the_first_eV": {"r²SCAN+rVV10": -1.8, "rev-vdW-DF2": -1.68, "optB88-vdW": -1.74, "spread": "0.12 eV (7%)"}, "loss_by_heat": {"equation": "C₄H₁₀N* → C₄H₉N + H*", "doubts": ["Some of these results are doubtful; see the notes after them."], "reaction_energy_with_the_by_product_in_the_gas_eV": {"r²SCAN+rVV10": 1.78, "rev-vdW-DF2": 1.58, "optB88-vdW": 1.79, "spread": "0.21 eV (12%)"}, "vibrations": "calculated", "log10_rate_per_molecule_per_second": {"r²SCAN+rVV10": [1.1, 4.5, 6.3], "rev-vdW-DF2": [3.0, 5.0, 6.3], "optB88-vdW": [1.0, 3.8, 5.4], "spread": [2.0, 1.2, 0.9]}, "notes_on_the_results": {"doubts": ["The layer is crowded, in that its weakest molecule gains 0.7 eV less than a lone one in r²SCAN+rVV10. Any one molecule's loss can relieve that, so a fast loss may only thin the layer."]}}, "loss_by_H₂O": {"equation": "C₄H₁₀N* + H₂O → BuNH₂ + OH*", "doubts": ["Some of these results are doubtful; see the notes after them."], "reaction_energy_with_the_by_product_in_the_gas_eV": {"r²SCAN+rVV10": 0.2, "rev-vdW-DF2": 0.18, "optB88-vdW": 0.33, "spread": "0.15 eV (75%)"}, "vibrations": "calculated", "log10_rate_per_molecule_per_second": {"r²SCAN+rVV10": [-3.8, -2.6, -1.8], "rev-vdW-DF2": [-5.2, -3.7, -2.7], "optB88-vdW": [-4.4, -3.1, -2.2], "spread": [1.4, 1.1, 0.9]}, "notes_on_the_results": {"doubts": ["The layer is crowded, in that its weakest molecule gains 0.7 eV less than a lone one in r²SCAN+rVV10. Any one molecule's loss can relieve that, so a fast loss may only thin the layer."]}}}, "HfO₂": {"form": "a layer of C₄H₁₀N from BuNH₂, held by N–Hf bonds, in place of some of the face's OH (BuNH₂ + OH* → C₄H₁₀N* + H₂O)", "molecules_in_the_cell": 5, "molecules_per_nm2": 4.2, "height_Å": 4.2, "bonds_to_the_face": {"N–Hf": {"for_each_molecule": 1.6, "mean_Å": 2.25}}, "share_of_the_face_hidden_from_above": 0.94, "widest_opening_from_above_Å": 1.4, "widest_opening_with_one_missing_Å": 3.1, "face's_protons_left_in_the_cell": {"O–H": 3}, "energy_of_adding_the_first_eV": {"r²SCAN+rVV10": 0.34, "rev-vdW-DF2": 0.33, "optB88-vdW": 0.24, "HSE06-D3(BJ)": 0.18, "ωB97M-V": 0.29, "spread": "0.16 eV (47%)"}, "loss_by_heat": {"equation": "C₄H₁₀N* + H* → BuNH₂", "reaction_energy_with_the_by_product_in_the_gas_eV": {"r²SCAN+rVV10": 1.07, "rev-vdW-DF2": 0.91, "optB88-vdW": 1.15, "HSE06-D3(BJ)": 1.03, "ωB97M-V": 1.19, "spread": "0.28 eV (26%)"}, "vibrations": "calculated", "log10_rate_per_molecule_per_second": {"r²SCAN+rVV10": [5.1, 6.6, 7.5], "rev-vdW-DF2": [5.8, 7.1, 7.9], "optB88-vdW": [4.7, 6.6, 7.6], "HSE06-D3(BJ)": [5.2, 6.7, 7.6], "ωB97M-V": [3.8, 6.7]}}, "loss_by_H₂O": {"equation": "C₄H₁₀N* + H₂O → BuNH₂ + OH*", "doubts": ["Where a top has no imaginary vibration, its softest one is taken as the reaction's.", "Some of these results are doubtful; see the notes after them."], "reaction_energy_with_the_by_product_in_the_gas_eV": {"r²SCAN+rVV10": -0.13, "rev-vdW-DF2": -0.15, "optB88-vdW": 0.03, "HSE06-D3(BJ)": -0.02, "ωB97M-V": 0.0, "spread": "0.18 eV (138%)"}, "vibrations": "calculated", "log10_rate_per_molecule_per_second": {"r²SCAN+rVV10": [-0.3, 0.0, 0.3], "rev-vdW-DF2": [-1.2, -0.7, -0.3], "optB88-vdW": [-1.0, -0.6, -0.2], "HSE06-D3(BJ)": [-1.7, -1.1, -0.7], "ωB97M-V": [-2.2, -1.5, -1.0], "spread": [1.9, 1.5]}, "notes_on_the_results": {"doubts": ["Another proposed path, which might be lower, came to nothing in DFT.", "A stretch of its way has no located saddle, and a higher one may lie there.", "Its top has no imaginary vibration among the atoms that were moved, so it's very flat, or needs more of the face to move."]}}, "notes_on_the_results": {"doubts": ["At 200 °C, with the inhibitor at 100 Pa and what it gives off at 0.1 Pa, this layer's free energy is about 1.1 eV a cell above that of the clean face, by r²SCAN+rVV10 and a lone molecule's thermal terms. So it would fill only with more of the inhibitor, or less of that gas."]}}}, "precursor_on_a_full_layer": {"W(110)": {"note": "These take the layer as given, though r²SCAN+rVV10 doesn't show it to stay at 150 or 250 or 350 °C.", "cell": "1.48 nm², with 219 atoms in the slab and its layer, 2×2 k-points and a cutoff of 510 eV", "whole_molecule": {"held_by": "no bond or hydrogen bond, going by distances", "shortest_distances_Å": {"its C to an inhibitor's H": 2.64}, "height_of_its_Hf_above_the_undisturbed_layer's_highest_heavy_atom_Å": 4.0, "bader_charge_of_the_bound_molecule_e": 0.02, "binding_energy_eV": {"r²SCAN+rVV10": -0.6, "rev-vdW-DF2": -0.51, "optB88-vdW": -0.78, "spread": "0.27 eV (45%)"}, "vibrations": "estimated", "desorption": {"log10_rate_constant_per_second": {"r²SCAN+rVV10": ["at once", "at once", "at once"], "rev-vdW-DF2": ["at once", "at once", "at once"], "optB88-vdW": [11.1, 12.7, "at once"]}}}}, "HfO₂": {"note": "These take the layer as given, though r²SCAN+rVV10 doesn't show it to stay at 150 or 250 or 350 °C.", "not_searched": ["The clean face's reaction Hf(NMe₂)₄ → Hf(NMe₂)₃* + NMe₂* wasn't searched here."], "whole_molecule": {"held_by": "no bond or hydrogen bond, going by distances", "shortest_distances_Å": {"its N to an inhibitor's H": 2.5}, "height_of_its_Hf_above_the_undisturbed_layer's_highest_heavy_atom_Å": 1.4, "bader_charge_of_the_bound_molecule_e": 0.02, "binding_energy_eV": {"r²SCAN+rVV10": -0.74, "rev-vdW-DF2": -0.64, "optB88-vdW": -1.02, "HSE06-D3(BJ)": -0.78, "ωB97M-V": -0.85, "spread": "0.38 eV (51%)"}, "vibrations": "estimated", "desorption": {"log10_rate_constant_per_second": {"r²SCAN+rVV10": [11.6, "at once", "at once"], "rev-vdW-DF2": [12.8, "at once", "at once"], "optB88-vdW": [8.2, 10.3, 11.7], "HSE06-D3(BJ)": [11.1, 12.7, "at once"], "ωB97M-V": [10.3, 12.0, "at once"], "spread": [4.6, null, null]}}}, "fastest_reaction_by_r²SCAN+rVV10_at_250_C": {"equation": "Hf(NMe₂)₄ → HfC₈H₂₄N₄(H)*, with what it took from the face in brackets", "doubts": ["Some of these results are doubtful; see the notes after them."], "sort": "a reaction in which the face's O–H bond parts", "lengths_at_its_top_Å": {"O–H, parting": 1.31, "N–H, forming": 1.21}, "reaction_energy_eV": {"r²SCAN+rVV10": 0.15, "rev-vdW-DF2": 0.41, "optB88-vdW": -0.09, "HSE06-D3(BJ)": 0.25, "ωB97M-V": 0.01, "spread": "0.50 eV (333%)"}, "vibrations": "estimated", "log10_prefactor_per_second_at_250_C": 9.6, "notes_on_the_results": {"doubts": ["By r²SCAN+rVV10 at 250 °C its product mostly falls back, so its rate rests on the assumed further step, and would be higher if that is quicker.", "Its saddle wasn't followed down to the reactants and the products.", "Its product has a HfC₈H₂₅N₄ with no bond to the face or the layer. Whether that would stay wasn't calculated."]}}, "other_reactions": [{"equation": "O–H* + Hf(NMe₂)₄ → O–Hf(NMe₂)₃* + HNMe₂", "doubts": ["Some of these results are doubtful; see the notes after them."], "r²SCAN+rVV10": {"reaction_energy_with_the_by_product_in_the_gas_eV": 1.06}, "notes_on_the_results": {"doubts": ["Its saddle wasn't followed down to the reactants and the products.", "The search drew one of the face's own O atoms 2.1 Å up, and the energies include that. No barrier to that was calculated.", "The search drew one of the face's own O atoms 2.1 Å up in the products, and the energies include that. No barrier to that was calculated.", "Other bonds changed too, or an inhibitor was pushed up, and the energies include that."]}}, {"equation": "[C₄H₉N]H* + Hf(NMe₂)₄ → [C₄H₉N]Hf(NMe₂)₃* + HNMe₂, where the inhibitor's group is in square brackets", "r²SCAN+rVV10": {"reaction_energy_with_the_by_product_in_the_gas_eV": 0.34}}]}}, "precursor_on_a_layer_with_one_molecule_missing": {"W(110)": {"note": "These take the layer as given, though r²SCAN+rVV10 doesn't show it to stay at 150 or 250 or 350 °C.", "cell": "1.48 nm², with 204 atoms in the slab and its layer, 2×2 k-points and a cutoff of 510 eV", "whole_molecule": {"held_by": "no bond or hydrogen bond, going by distances", "shortest_distances_Å": {"its H to an inhibitor's H": 2.21}, "height_of_its_Hf_above_the_undisturbed_layer's_highest_heavy_atom_Å": 3.1, "bader_charge_of_the_bound_molecule_e": 0.01, "binding_energy_eV": {"r²SCAN+rVV10": -0.63, "rev-vdW-DF2": -0.52, "optB88-vdW": -0.83, "spread": "0.31 eV (49%)"}, "vibrations": "estimated", "desorption": {"log10_rate_constant_per_second": {"r²SCAN+rVV10": [12.9, "at once", "at once"], "rev-vdW-DF2": ["at once", "at once", "at once"], "optB88-vdW": [10.6, 12.2, "at once"]}}}}, "HfO₂": {"note": "These take the layer as given, though r²SCAN+rVV10 doesn't show it to stay at 150 or 250 or 350 °C.", "not_searched": ["The clean face's reaction Hf(NMe₂)₄ → Hf(NMe₂)₃* + NMe₂* wasn't searched here."], "whole_molecule": {"held_by": "no bond or hydrogen bond, going by distances", "shortest_distances_Å": {"its Hf to an inhibitor's H": 3.1}, "height_of_its_Hf_above_the_undisturbed_layer's_highest_heavy_atom_Å": 1.0, "bader_charge_of_the_bound_molecule_e": 0.02, "binding_energy_eV": {"r²SCAN+rVV10": -0.89, "rev-vdW-DF2": -0.76, "optB88-vdW": -1.13, "HSE06-D3(BJ)": -0.91, "ωB97M-V": -0.96, "spread": "0.37 eV (42%)"}, "vibrations": "estimated", "desorption": {"log10_prefactor_per_second_at_250_C": 19.1, "log10_rate_constant_per_second": {"r²SCAN+rVV10": [9.8, 11.6, 12.8], "rev-vdW-DF2": [11.4, 12.9, "at once"], "optB88-vdW": [6.9, 9.3, 10.8], "HSE06-D3(BJ)": [9.6, 11.5, 12.7], "ωB97M-V": [8.9, 10.9, 12.2], "spread": [4.5, 3.6, null]}}}}}, "comparison": {"about": "These are calculated steps on ideal slabs, and no forecast of whether or where a film grows, even where the methods agree. A rule that we built on such steps called 22 of 50 published cases of selective deposition rightly (44%), where always saying “no selectivity” gets 25. What follows comes from the same states as the rates above. The precursor's uptake is how often an empty site gains it for at least a second. Where the bound molecule stays that long, every collision is assumed to count, less any that a calculated saddle before that state turns back. Otherwise it's the collisions times the chance of its likeliest reaction that leaves its central atom there. It has a range where a product can fall back or carry that atom off, or where the whole molecule, if it ignored its neighbours, would fill most sites but leaves within a second, as the further step that uses that state up takes a second or no time. Where r²SCAN+rVV10 has a by-product leave within that second, its calculated exit is the further step, and gives no range. By our own criterion the inhibitor stays where a lone molecule takes the layer's form within 100 s at 100 Pa, and then can't return to the gas within a second. A form that loses an H to a metal, or an acidic one to a bare metallic nitride's N or a metal's adsorbed O (whose hop to the metal is assumed), stays instead unless it's over 0.2 eV uphill in free energy, with that H adsorbed or gone as H₂ at 0.1 Pa, and always where we lack the H's energy. The layer is then taken to be complete, unless heat removes one of its molecules, or takes one over the top of a scission on a metal (other than a β hydrogen's), within a second, which may only thin it, and the precursor then has no rate. Nor has it where a form that wouldn't last crosses such a top, or loses one of two fragments other than H, sooner than it returns to the gas. Otherwise, where no form stays the surface is taken to be clean, though a few molecules may still break there, and where only another form does, whose layer wasn't calculated, the precursor has no rate. A layer is full by our own cut-off on what a further molecule gains, and a missing molecule's site is as it was before the inhibitor came. Further bonds, cross-links and reactions of a molecule's leftover ligands are left out, and only a few sorts of loss were searched. A form that has given off a by-product is assumed not to return, though on a hydroxylated oxide it might, by taking a neighbouring OH's proton.", "the_inhibitor's_fate": {"W(110)": {"r²SCAN+rVV10": ["thins or decomposes", "thins or decomposes", "thins or decomposes"], "rev-vdW-DF2": ["thins or decomposes", "thins or decomposes", "thins or decomposes"], "optB88-vdW": ["thins or decomposes", "thins or decomposes", "thins or decomposes"]}, "HfO₂": {"r²SCAN+rVV10": ["reacts too slowly to stay", "thins or decomposes", "thins or decomposes"], "rev-vdW-DF2": ["has no known fate (its layer's energies and a lone molecule's disagree)", "thins or decomposes", "thins or decomposes"], "optB88-vdW": ["reacts too slowly to stay", "thins or decomposes", "thins or decomposes"], "HSE06-D3(BJ)": ["reacts too slowly to stay", "thins or decomposes", "thins or decomposes"], "ωB97M-V": ["reacts too slowly to stay", "thins or decomposes", "thins or decomposes"]}}, "log10_of_the_precursor's_uptake_on_W(110)_over_that_on_HfO₂": {"without the inhibitor": {"r²SCAN+rVV10": [0.0, 0.0, 0.0], "rev-vdW-DF2": [0.0, 0.0, 0.2], "optB88-vdW": [0.0, 0.0, 0.0], "spread": [0.0, 0.0, 0.2]}}, "at_250_C": {"the inhibitor": "By r²SCAN+rVV10, on W(110) the inhibitor thins or decomposes, and on HfO₂ it thins or decomposes. On W(110) heat removes a better-held molecule of the layer in about 10^-5 s (C₄H₁₀N* → C₄H₉N + H*, +1.8 eV), which may only thin it, as it's crowded. What that leaves can differ from the calculated gap. On W(110) H₂O removes a better-held molecule of the layer in about 10^3 s (C₄H₁₀N* + H₂O → BuNH₂ + OH*, +0.2 eV), which may only thin it, as it's crowded. What that leaves can differ from the calculated gap. On W(110) the layer's form comes from scission of its N–H bond, but a lone molecule mostly reacts by scission of one of its C–H bonds, from which no way to that form was calculated. On HfO₂ heat removes a better-held molecule of the layer in about 10^-7 s (C₄H₁₀N* + H* → BuNH₂, +1.1 eV). What that leaves can differ from the calculated gap. On HfO₂ H₂O removes a better-held molecule of the layer in very roughly 10^0 s (C₄H₁₀N* + H₂O → BuNH₂ + OH*, -0.1 eV). What that leaves can differ from the calculated gap.", "without the inhibitor": "By r²SCAN+rVV10, on W(110) the precursor binds by 4.0 eV and stays, and is assumed to be taken up at every collision, which is an upper limit, as any barrier on its way in is left out. On HfO₂ the precursor is taken up by reacting (O–H* + Hf(NMe₂)₄ → O–Hf(NMe₂)₃* + HNMe₂), at about 10^4 s⁻¹. Its calculated uptake is within tenfold on the two by all 3 methods. It's over 1 s⁻¹ on both by all 3 methods."}}, "run_times": {"about": "Measured hours of all the calculations that this pair draws on, most of which other records share. A card is a GPU.", "programs": ["dft", "dft", "PET-MAD-S 1.6.0", "simple-dftd3 1.7"], "r²SCAN+rVV10": {"core_hours": 2582.13}, "rev-vdW-DF2": {"core_hours": 229.08}, "optB88-vdW": {"core_hours": 220.28}, "HSE06-D3(BJ)": {"core_hours": 146.48, "card_hours": 0.12}, "ωB97M-V": {"core_hours": 665.19, "card_hours": 0.27}, "searches, and other runs": {"core_hours": 1073.98, "card_hours": 0.4}}}